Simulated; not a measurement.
{"formula": "Pd2HfAl", "space_group": "Fm-3m", "property": "relaxed structure and ground state", "method": {"name": "PBEsol", "program": "dft", "in_general": "The crystal is relaxed with density functional theory in a plane-wave PAW code, using PBEsol, a GGA functional, with spin. DFT starts from a learned potential's guess (PET-MAD or PET-OMat) where that lies near the starting structure, and from the starting structure too where the guess goes far. A few collinear magnetic orders are tried wherever a moment survives, and the relaxation keeps the starting symmetry unless such an order lowers it. All this is at 0 K, for perfectly ordered crystals, without zero-point energy, spin–orbit coupling, a Hubbard U or long-range dispersion forces."}, "values": {"volume_Å3_per_atom": 16.04, "density_g_per_cm3": 10.83, "formation_energy_eV_per_atom": -0.829, "band_gap_eV": 0.0, "magnetic_order": "none"}, "structure": {"cell": {"a": 6.355}, "sites": [["Pd", "8c", 0.25, 0.25, 0.25], ["Hf", "4a", 0, 0, 0], ["Al", "4b", 0.5, 0.5, 0.5]], "relaxed_in": "PBEsol", "starting_structure": "a calculated one from the Materials Project", "before_relaxation": {"space_group": "Fm-3m", "cell": {"a": 6.379}, "sites": [["Pd", "8c", 0.25, 0.25, 0.25], ["Hf", "4a", 0, 0, 0], ["Al", "4b", 0.5, 0.5, 0.5]]}}, "notes_on_the_results": {"notes": ["Relaxed Pd₂HfAl: space group Fm-3m, 4 atoms in the primitive cell, 16.04 Å³ per atom, 10.83 g/cm³", "Neighbours: Pd has 4 Al at 2.75 Å, 4 Hf at 2.75 Å and 6 Pd at 3.18 Å. Hf has 8 Pd at 2.75 Å and 6 Al at 3.18 Å. Al has 8 Pd at 2.75 Å and 6 Hf at 3.18 Å.", "Formation energy: −0.829 eV per atom, from fcc Pd (space group Fm-3m), hcp Hf (space group P6_3/mmc) and fcc Al (space group Fm-3m).", "Magnetism: no moments. No lower state came from starting with parallel spins.", "Band gap (PBEsol): none, so it is a metal. The density of states at the Fermi level, averaged over about 0.1 eV, is 0.58 per eV per atom."]}, "run_times": {"this_calculation": ["PBEsol single point, 4 runs (4 atoms): from 3 s (8×8×8 k-mesh, light settings) to 5 s (8×8×8 k-mesh, spin-polarised, light settings) on 4 vCPUs (Intel Xeon), summing to 17 s.", "PBEsol relaxation, 2 runs (4 atoms): 6 s (8×8×8 k-mesh, 5 steps) and 10 s (15×15×15 k-mesh, 4 steps) on 4 vCPUs (Intel Xeon).", "PBEsol single point with band energies (4 atoms, 9×9×9 k-mesh, bands at 132 k-points): 6 s on 4 vCPUs (Intel Xeon).", "Together these used 2.6 vCPU-minutes."]}}